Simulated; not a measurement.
{"formula": "Ti2Ni9Pt", "space_group": "P4/mmm", "property": "Bader charges", "method": {"name": "r²SCAN, with Bader's analysis of the density", "program": "our DFT code", "known_error": "In our tests on over 100 crystals, our DFT code's and VASP's mean charges of an element differed by 0.01 e in the median, and by about 0.3 e at most, in perchlorates, where our DFT code's match a calculation with all the electrons."}, "notes": ["Sites are numbered by element in the order of the structure's list, and are given only where an element's atoms differ by 0.05 e or more.", "A Bader charge is not an oxidation state: in a salt it's usually smaller, and in an alloy it also counts how the atoms share the space.", "Our own script averages the atoms' charges, and gives any maximum of the density on a bond between two like atoms of a non-metal or metalloid to those atoms.", "Electrons between the atoms, as in an electride, count as an atom's unless the density has a maximum there.", "The values leave out spin–orbit coupling."], "caution": "The crystal's structure or ground state is in some doubt; see the notes after the results.", "values": {"mean_charges_e": {"Ti": 1.45, "Ni": -0.25, "Pt": -0.67}, "charges_of_unlike_sites_e": {"Ni1": 0.19, "Ni2": -0.47, "Ni3": -0.44, "Ni4": -0.15}, "mean_basin_volumes_Å3": {"Ti": 8.8, "Ni": 11.6, "Pt": 16.6}}, "structure": {"cell": {"a": 3.581, "c": 10.793}, "sites": [["Ti", "2g", 0, 0, 0.3334], ["Ni", "1c", 0.5, 0.5, 0], ["Ni", "2e", 0, 0.5, 0.5], ["Ni", "2h", 0.5, 0.5, 0.3362], ["Ni", "4i", 0, 0.5, 0.1723], ["Pt", "1a", 0, 0, 0]], "relaxed_in": "r²SCAN", "starting_structure": "a calculated one from the Alexandria database"}, "ground_state": {"method": "r²SCAN", "program": "our DFT code", "energy_above_hull_meV_per_atom": 82, "magnetic_order": "ferromagnetic", "kind_of_order_is_decided_in_this_method": false}, "notes_on_the_results": {"notes": ["The remaining notes are on the crystal's structure and ground state.", "The magnetic order is undecided, since the lowest states are too close to rank with confidence. DFT often gives a metal weak moments that the real one lacks, so this one's may not be real."]}, "run_times": {"this_property": ["Our DFT code, r²SCAN single point with Bader charges (12 atoms, 784 k-points, spin-polarised): 80 s on 16 vCPUs (Intel Xeon)."]}}